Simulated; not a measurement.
{"fragment": "Al(CH3)", "formula": "AlCH3", "face": "RhAl(110)", "about": "Part of a network of reactions for the thermal atomic layer deposition of RhAl on itself. The slab was cut from the crystal at rev-vdW-DF2's lattice (a = 2.990 Å), and is 6.4 Å thick, with its lowest 50% of atoms held and Al and Rh outermost. In rev-vdW-DF2 it had the lowest surface energy of 8 endings of 5 low-index faces that aren't polar, each in its smallest cell, at chemical potentials midway between those of the film's equilibria with its two neighbouring solids. In rev-vdW-DF2's tests of this slab with Cl, CO and an adatom, a finer k-mesh than the energies' moved an energy of adsorption by up to 0.04 eV (2.3%), a wider cell (where the site was the same) by 0.009 eV (0.5%), and more held layers by 0.06 eV (3.7%), where the percentages are of those energies' mean size.", "method": "Plane-wave PAW DFT. rev-vdW-DF2 made the structures and vibrations, from starts that learned potentials proposed, and r²SCAN+rVV10, optB88-vdW and RPBE are single points on those structures. optB88-vdW is close kin to rev-vdW-DF2, so their agreement shows little, and RPBE has no dispersion, so it binds large fragments too weakly. A star marks what is adsorbed. Each fragment is alone in its cell on a clean face, where a film that grows is crowded and rough. Energies are electronic, with no zero-point energy unless they say so. The slab is Al32Rh32, with its lowest 32 atoms held, in a cell of 1.01 nm² by 25 Å, with a dipole correction. Its k-mesh is 2×2 shifted for structures and 3×3 for energies, which are extrapolated from a Gaussian smearing of 0.2 eV. Each energy had a search for lower electronic states. rev-vdW-DF2's also tested for a magnet, and the other methods have spin only where it found one. Free molecules and solids were relaxed in rev-vdW-DF2 too, in cells and meshes of their own, and each method has one cutoff for them and the slab. Atoms count as bonded within 1.22 times the sum of their covalent radii plus 0.1 Å, and hollows of different stacking aren't told apart. Wavenumbers are with the slab held still, so by the reduced mass the stretch of a bond to one of its atoms is too low, by up to about half where that atom is much the lighter.", "search": "The learned potential PET-MAD relaxed 40 starts, which were made by docking it at random sites. It then tried 16 changes to the lowest. Another learned potential relaxed 96 more starts. DFT relaxed 2 of the proposed structures.", "known_errors": ["Against 9 binding energies of H, O and small molecules on Ru, Rh and Ir, derived from measurements, the mean absolute error was 0.33 eV (29% of the mean size) in rev-vdW-DF2, 0.49 (43%) in r²SCAN+rVV10, 0.33 (29%) in optB88-vdW and 0.29 (25%) in RPBE. In rev-vdW-DF2, all of them were too strong. RPBE's error is mostly that of NH₃ and two alkanes, which it binds too weakly or not at all. In rev-vdW-DF2, 7 differences between them of over 0.2 eV (0.61 on average) were 25% off, and 100% had the right sign. So rev-vdW-DF2 missed our pass mark (0.2 eV and 25%, with differences under 50% off and 85% right in sign). Trends between faces are barely tested. No measured case had a halogen, a precursor or a large ligand, or was on Mo or a compound.", "In all 26 whole reactions that were checked against tabulated enthalpies (of metal halides, carbonyls and RuO₄), all four methods put the way from the gaseous precursor to the film too far uphill, by a mean 1.6 to 1.9 eV a molecule (47% to 57% of the mean size). Their spread doesn't show this error, and how it's shared among the steps is unknown.", "A random 75 early fragments were searched again, about three times as hard and from another seed. In rev-vdW-DF2 that found a state over 0.1 eV lower (3% of a mean formation energy) in 6 of them, by at most 0.8 eV. The larger ones among them had had about 50 to 65 starts on PET-MAD, where later ones have 112."], "formation_energy_eV": {"reaction": "Al(solid) + CH4(g) → Al(CH3)* + 0.5 H2(g)", "rev-vdW-DF2": -0.95, "r²SCAN+rVV10": -1.01, "optB88-vdW": -1.03, "RPBE": -0.64, "range": "0.39 eV, 43% of their mean size (0.08 eV without RPBE)", "signs": "agree"}, "in_rev-vdW-DF2": {"bonded": "Al to 2 Al and 2 Rh", "bonds_to_the_slab_Å": {"Al1–Rh(s)": [2.46, 2.46], "Al1–Al(s)": [2.91, 2.91]}, "own_bonds_Å": {"Al1–C2": 1.95, "C2–H3": 1.1, "C2–H4": 1.1, "C2–H5": 1.1}, "bader_charge_e": 1.07, "bader_charges_e": {"Al1": 1.77, "C2": -0.75, "H3": 0.01, "H4": 0.01, "H5": 0.01}, "work_function_eV": {"clean": 5.05, "with_it": 4.75}, "d_band_centre_of_the_bonded_atoms_when_clean_eV": -1.61, "largest_move_of_a_slab_atom_Å": 0.09, "wavenumbers_cm-1": "38 62 75 157 159 242 608 623 649 1168 1390 1392 2929 3008 3017", "structure_Å": "Al1 0.00 0.00 1.86; C2 -0.01 -0.01 3.81; H3 -1.04 0.04 4.20; H4 0.56 0.84 4.22; H5 0.45 -0.94 4.19; Al(s) -1.78 1.26 -0.06; Al(s) 1.78 -1.26 -0.06; Rh(s) 0.85 1.20 -0.11; Rh(s) -0.85 -1.20 -0.11"}, "run_times": ["a search for a fragment's poses with the learned potential PET-MAD (69 atoms): 145 s on 16 vCPUs (AMD EPYC).", "relaxations with a learned potential, and not DFT (69 atoms): 9 s on one shared H100.", "rev-vdW-DF2 relaxation of a slab, 3 runs (64 to 69 atoms): 21 to 740 s each on 16 vCPUs (AMD EPYC, Intel Xeon).", "rev-vdW-DF2 single point on a slab, with a search for lower electronic states, 3 runs (64 to 69 atoms): 12 to 154 s each on 16 vCPUs (AMD EPYC).", "r²SCAN+rVV10 single point on a slab, with a search for lower electronic states, 2 runs (64 to 69 atoms): 72 to 81 s each on 16 vCPUs (AMD EPYC).", "optB88-vdW single point on a slab, with a search for lower electronic states, 2 runs (64 to 69 atoms): 21 to 47 s each on 16 vCPUs (AMD EPYC).", "RPBE single point on a slab, with a search for lower electronic states, 2 runs (64 to 69 atoms): 18 to 41 s each on 16 vCPUs (AMD EPYC).", "rev-vdW-DF2 force constants of an adsorbate by finite differences in the DFT code (69 atoms): 328 s on 16 vCPUs (AMD EPYC)."]}